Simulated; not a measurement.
{"formula": "PbThV2O8", "space_group": "I-4m2", "property": "refractive index and optical absorption", "method": {"name": "r²SCAN by independent particles, moved to HSE06's gap, without excitons, local fields, phonons or spin–orbit coupling", "program": "dft", "known_error": "In our tests on 54 crystals with direct gaps over 1.2 eV, it missed the refractive index measured below the gap by 3% on average, while Abbe numbers were about a quarter too high, and absorption near the edge was often only half the measured."}, "notes": ["If p, d or f levels of Pb form a band edge, spin–orbit coupling mixes them, which can brighten a weak or forbidden transition, though not one that parity forbids.", "The onsets share the error of HSE06's gap. In our tests on 25 oxides of early transition metals to which it gave 2 to 4 eV, HSE06 missed the measured gap, mostly an edge of absorption, by 0.4 eV on average, and was usually too wide.", "Coordinates of k are in the reciprocal axes of the conventional cell.", "The remaining notes are on the crystal's structure and ground state.", "In our tests on thirteen oxides of pentavalent V, the gap in r²SCAN was from 13% narrower than the measured one to 30% wider, and more often wider."], "caution": "Some of these results are doubtful; see the notes after them.", "structure": {"cell": {"a": 7.441, "c": 6.519}, "sites": [["Pb", "2a", 0, 0, 0], ["Th", "2c", 0, 0.5, 0.25], ["V", "2b", 0, 0, 0.5], ["V", "2d", 0, 0.5, 0.75], ["O", "8i", 0.1851, 0, 0.6575], ["O", "8i", 0.329, 0, 0.0745]], "relaxed_in": "r²SCAN", "starting_structure": "a calculated one from the Materials Project"}, "values": {"refractive_index_at_long_wavelengths": 2.14, "electronic_permittivity": 4.59, "refractive_index_at_589_nm": 2.22, "refractive_index_at_589_nm_by_polarisation": {"across c": 2.15, "along c": 2.35}, "birefringence_at_long_wavelengths": 0.185, "birefringence_at_589_nm": 0.207, "abbe_number": 20, "onset_of_direct_absorption_at_1_per_μm_eV": 3.92, "onset_above_band_gap_eV": 0.52, "onset_of_direct_absorption_at_10_per_μm_eV": 4.06, "direct_absorption_at_589_nm_per_μm": 0, "efficiency_of_an_ideal_solar_cell_0.5_μm_thick_by_direct_absorption_percent": 0.1}, "ground_state": {"method": "r²SCAN", "program": "dft", "energy_above_hull_meV_per_atom": 0, "magnetic_order": "none"}, "notes_on_the_results": {"notes": ["Every transition is moved up by 0.93 eV, which makes the least direct gap 3.92 eV, as in HSE06. The band gap in HSE06 is 3.41 eV, and without phonons nothing is absorbed between the two.", "The transition across r²SCAN's least direct gap, at the zone-boundary point k = (0.5, 0.5, 0.5), is weak: its Kane energy 2|p|²/m is 0.42 eV, as a mean over polarisations (0.00 across c and 1.3 along c). The first transition at that point whose mean Kane energy is 1 eV or more lies 2.07 eV higher.", "The polarisations' onsets lie close together: their spread, from where one reaches 1 per μm to where all do, is 0.04 eV.", "Up to 11 eV, the mean ε₂, smoothed by 0.1 eV, has peaks of 2.3 at 4.5 eV, 6.0 at 5.4 eV, 6.4 at 6.7 eV and 7.0 at 8.4 eV.", "Spin–orbit coupling, which is left out, narrows the least direct gap by 0.06 eV, and may move the onsets by as much."]}, "run_times": {"this_property": ["HSE06 single point with band energies (12 atoms, 45 k-points, bands at 5 k-points): 11 s on 16 vCPUs (AMD EPYC).", "r²SCAN single point with independent-particle optics (12 atoms, 5×5×5 k-mesh, 111 bands, k·p interpolation between the k-points): 38 s on 4 vCPUs (AMD EPYC).", "r²SCAN single point with independent-particle optics (12 atoms, 5×5×5 k-mesh, 1 k-point for the optics, 42 empty bands): 15 s on 4 vCPUs (AMD EPYC).", "Together these used 6.5 vCPU-minutes."]}}